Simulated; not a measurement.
{"formula": "FeOTe", "space_group": "Pmma", "property": "orbital make-up of the electronic states", "method": {"name": "r²SCAN+rVV10, with Löwdin's projections of the states", "program": "our DFT code", "known_error": "In our tests on 61 crystals, our DFT code and VASP agreed within 0.05 eV on a centre and 1 point on a share nine times in ten, but another choice of orbitals often changes a share by 10 to 60% of itself, and typically moves a centre by 0.1 eV, or by 0.3 for an early metal's d and 0.7 for a metal's p."}, "notes": ["Our DFT code projects the states on free atoms' orbitals, made orthogonal by Löwdin's method, and our own script averages over energy, so counts and shares are approximate.", "A shell's centre is the mean energy of the middle 80% of its filled states, over all its element's atoms, and its marks are the means around their 10% and 90% points. Its count includes its share of the bonds, so a formally empty shell has one too.", "What a shell has below the lowest energy that is counted, as in the 2s bands of N, O and F, is left out, so its count can be short.", "Energies are from the Fermi level, and states are counted down to −12 eV, or −17 for Te 5s. A shell may have gaps between its marks, so its centre is a mean and needn't be a level. Weight in a distant band can pull a mark far out, and the centre too.", "Densities of states are of both spins, and are converged to about 5%, except beside narrow peaks and in dips. Those at the Fermi level are averaged over about 0.1 eV, so beside a steep edge they take in its tail.", "The rest of the states lies in shells that aren't named, such as most elements' outer s, or in no orbital, as between the atoms. Most metals' empty p shells aren't projected on, so their neighbours' counts and shares take in part of that weight.", "These states are calculated without spin–orbit coupling, which would split Te 5p.", "The remaining notes are on the crystal's structure and ground state.", "Without a U, r²SCAN+rVV10 can turn an insulating oxide or halide with moments into a metal.", "r²SCAN+rVV10 can give a metal moments that are too large, or that the real one lacks, and can choose the wrong order."], "caution": "The crystal's structure or ground state is in some doubt; see the notes after the results.", "structure": {"cell": {"a": 4.439, "b": 5.799, "c": 3.898}, "sites": [["Fe", "2e", 0.25, 0, 0.2469], ["O", "2e", 0.25, 0, 0.7474], ["Te", "2f", 0.25, 0.5, 0.2504]], "relaxed_in": "r²SCAN+rVV10", "starting_structure": "a calculated one, made by putting other elements into a structure from the Materials Project or the Crystallography Open Database and relaxing it with the learned potential PET-OMat"}, "values": {"filled_shells": {"Fe 3d": {"electrons_per_atom": 6.1, "centre_eV": -4.04, "lower_mark_eV": -6.4, "upper_mark_eV": -1.0}, "O 2p": {"electrons_per_atom": 5.2, "centre_eV": -4.63, "lower_mark_eV": -7.0, "upper_mark_eV": -1.9}, "Te 5s": {"electrons_per_atom": 1.9, "centre_eV": -11.76, "lower_mark_eV": -14.0, "upper_mark_eV": -6.0}, "Te 5p": {"electrons_per_atom": 4.0, "centre_eV": -3.53, "lower_mark_eV": -6.4, "upper_mark_eV": -1.0}}, "states_at_the_fermi_level_per_eV_per_atom": 0.57, "mean_states_per_eV_per_atom_in_ranges_from_the_fermi_level": {"−1.5 to 0 eV": 0.43, "−0.3 to 0 eV": 0.45, "0 to 0.3 eV": 0.53, "0 to 1.5 eV": 0.66}, "shares_at_the_fermi_level_percent": {"Fe 3d": 79, "Te 5p": 13, "O 2p": 5, "Te 5s": 1, "the rest": 1}, "states_at_the_fermi_level_per_eV_per_atom_of_its_element": {"Fe 3d": 1.35, "O 2p": 0.094, "Te 5s": 0.023, "Te 5p": 0.23}}, "ground_state": {"method": "r²SCAN+rVV10", "program": "our DFT code", "energy_above_hull_meV_per_atom": 217, "magnetic_order": "antiferromagnetic", "kind_of_order_is_decided_in_this_method": false}, "notes_on_the_results": {"notes": ["Within 1.5 eV of the Fermi level the density of states, per eV and atom and averaged over about 0.1 eV, is highest (1.37) at +1.20 eV. Within 1.5 eV of the Fermi level it is lowest (0.20) at +0.50 eV.", "The remaining notes are on the crystal's structure and ground state.", "The crystal's structure is within 0.1 Å of space group Cmmm.", "The crystal's relaxation began in space group P4/nmm with 6 atoms in the primitive cell, and didn't keep that symmetry.", "Another structure of this formula, one from Alexandria in space group Pm, lies 73 meV per atom below the crystal.", "Against the structure on which the magnetic orders were first compared, the lowest one's relaxation strains the crystal by up to 7.1%.", "The magnetic order is in doubt, since the runs that ranked the orders may have filled the orbitals differently."]}, "run_times": {"this_property": ["Our DFT code, r²SCAN+rVV10 single point with density of states (12 atoms, 288 k-points, 1,500-point k-mesh for the density of states, spin-polarised): 60 s on 16 vCPUs (AMD EPYC)."]}}